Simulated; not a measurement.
{"formula": "SnClF3", "space_group": "R-3", "property": "band gap", "method": {"name": "HSE06, without phonons or spin–orbit coupling, but for the values that name the coupling", "program": "dft", "known_error": "In our tests on 31 oxides and halides of Zn, Cd, Ga, In, Ge, Sn or Sb, HSE06's gap was nearly always narrower than the measured one, by 0.55 eV on average."}, "notes": ["HSE06's band edges were sought on its k-mesh, at points where the ground state's bands lie at or near their edges, and where its own levels pointed to a narrower gap. So a place that symmetry doesn't fix is usually taken from those bands, and is only rough.", "The change that spin–orbit coupling makes to the gap is from HSE06 made self-consistent with it.", "Coordinates of k are in the reciprocal axes of the conventional cell."], "caution": "The crystal's structure or ground state is in some doubt; see the notes after the results.", "structure": {"cell": {"a": 5.696, "c": 20.127}, "sites": [["Sn", "6c", 0, 0, 0.1926], ["Cl", "6c", 0, 0, 0.306], ["F", "18f", 0.0144, 0.279, 0.1272]], "relaxed_in": "r²SCAN+rVV10", "starting_structure": "a calculated one from the Alexandria database"}, "values": {"band_gap_eV": 3.78, "gap_type": "indirect", "valence_top_at": "near k = (0.25, 0.38, 0.6)", "conduction_bottom_at": "Γ", "least_direct_gap_eV": 3.94, "least_direct_gap_at": "Γ", "band_gap_with_spin_orbit_eV": 3.79, "least_direct_gap_with_spin_orbit_eV": 3.9}, "ground_state": {"method": "r²SCAN+rVV10", "program": "dft", "energy_above_hull_meV_per_atom": 77, "band_gap_eV": 2.8, "band_gap_with_spin_orbit_eV": 2.8, "magnetic_order": "none"}, "notes_on_the_results": {"notes": ["The remaining notes are on the crystal's structure and ground state.", "Another structure of this formula, one from our own calculations in space group P4/nmm, lies 69 meV per atom below the crystal."]}, "run_times": {"this_property": ["HSE06 single point with band energies, 2 runs (10 atoms, bands at 1 k-point): 8 s (25 k-points) and 11 s (4×4×4 k-mesh) on 16 vCPUs.", "HSE06+SOC single point with band energies (10 atoms, 25 k-points, bands at 1 k-point): 80 s on 16 vCPUs (Intel Xeon).", "Together these used 26 vCPU-minutes."]}}